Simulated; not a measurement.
{"formula": "ZrTiNi2Sn2", "space_group": "Pm", "property": "Bader charges", "method": {"name": "r²SCAN, with Bader's analysis of the density", "program": "our DFT code", "known_error": "In our tests on over 100 crystals, our DFT code's and VASP's mean charges of an element differed by 0.01 e in the median, and by about 0.3 e at most, in perchlorates, where our DFT code's match a calculation with all the electrons."}, "notes": ["Sites are numbered by element in the order of the structure's list, and are given only where an element's atoms differ by 0.05 e or more.", "A Bader charge is not an oxidation state: in a salt it's usually smaller, and in an alloy it also counts how the atoms share the space.", "Our own script averages the atoms' charges, and gives any maximum of the density on a bond between two like atoms of a non-metal or metalloid to those atoms.", "The values leave out spin–orbit coupling.", "The remaining notes are on the crystal's structure and ground state.", "In an intermetallic compound, boride, carbide or silicide of a transition metal, the gap in r²SCAN can be too wide as well as too narrow."], "structure": {"cell": {"a": 8.508, "b": 4.253, "c": 12.756, "beta": 109.45}, "sites": [["Zr", "1a", 0, 0, 0], ["Zr", "1a", 0.25, 0, 0.5004], ["Zr", "1a", 0.5008, 0, 0.0019], ["Zr", "1b", 0.1253, 0.5, 0.7502], ["Ti", "1a", 0.7484, 0, 0.4987], ["Ti", "1b", 0.3758, 0.5, 0.2516], ["Ti", "1b", 0.6238, 0.5, 0.7486], ["Ti", "1b", 0.8745, 0.5, 0.2502], ["Ni", "1a", 0.1868, 0, 0.8753], ["Ni", "1a", 0.4401, 0, 0.3734], ["Ni", "1a", 0.6869, 0, 0.8717], ["Ni", "1a", 0.9326, 0, 0.3735], ["Ni", "1b", 0.0639, 0.5, 0.1308], ["Ni", "1b", 0.3183, 0.5, 0.626], ["Ni", "1b", 0.5668, 0.5, 0.1313], ["Ni", "1b", 0.8066, 0.5, 0.6217], ["Sn", "1a", 0.1254, 0, 0.2518], ["Sn", "1a", 0.3811, 0, 0.7505], ["Sn", "1a", 0.6267, 0, 0.2537], ["Sn", "1a", 0.8661, 0, 0.7447], ["Sn", "1b", 0.2527, 0.5, 0.0057], ["Sn", "1b", 0.5043, 0.5, 0.4978], ["Sn", "1b", 0.7501, 0.5, 0.0002], ["Sn", "1b", 0.9915, 0.5, 0.4966]], "relaxed_in": "r²SCAN", "starting_structure": "a calculated one from the Open Quantum Materials Database"}, "values": {"mean_charges_e": {"Zr": 1.55, "Ti": 1.4, "Ni": -1.15, "Sn": -0.33}, "charges_of_unlike_sites_e": {"Sn1": -0.29, "Sn2": -0.35, "Sn3": -0.24, "Sn4": -0.33, "Sn5": -0.41, "Sn6": -0.29, "Sn7": -0.38, "Sn8": -0.35}, "mean_basin_volumes_Å3": {"Zr": 14.8, "Ti": 11.5, "Ni": 17.3, "Sn": 24.0}}, "ground_state": {"method": "r²SCAN", "program": "our DFT code", "energy_above_hull_meV_per_atom": 14, "magnetic_order": "none"}, "run_times": {"this_property": ["Our DFT code, r²SCAN single point with Bader charges (24 atoms, 100 k-points): 72 s on 16 vCPUs (AMD EPYC)."]}}